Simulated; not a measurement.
{"formula": "PtSnSb", "space_group": "P2_1/c", "property": "electric field gradients and quadrupole couplings", "method": {"name": "r²SCAN", "program": "dft", "known_error": "These runs use's own PAW data, which differ from the ground state's."}, "notes": ["The gradients are for atoms at rest. Vzz is the tensor's principal value of largest size. A coupling is the size of eQVzz/h, for the isotope's tabulated quadrupole moment Q (Stone, IAEA, INDC(NDS)-0833, 2021).", "Spin–orbit coupling is left out, which can move the gradients at and beside Pt, Sn and Sb. In our tests it moved some heavy elements' by next to nothing, and Bi's in Bi₂Se₃ by over half.", "We haven't compared a gradient at Pt with measurement, so the known error doesn't cover it."], "caution": "Some of these results are doubtful; see the notes after them.", "structure": {"cell": {"a": 6.68, "b": 6.737, "c": 6.692, "beta": 110.29}, "sites": [["Pt", "4e", 0.2441, 0.0015, 0.2467], ["Sn", "4e", 0.3529, 0.6429, 0.1451], ["Sb", "4e", 0.1539, 0.1344, 0.8473]], "relaxed_in": "r²SCAN", "starting_structure": "a calculated one from the Alexandria database"}, "values": {"sites": {"Pt": {"Vzz_1e21_V_per_m2": 16.9, "asymmetry": 0.56, "Vzz_axis": "at 89° to its shortest bond (to Sb)"}, "Sn": {"Vzz_1e21_V_per_m2": -14.6, "asymmetry": 0.11}, "Sb": {"Vzz_1e21_V_per_m2": -10.4, "asymmetry": 0.89, "isotope": "121Sb", "quadrupole_coupling_size_MHz": 136, "highest_NQR_line_MHz": 36.7}}}, "ground_state": {"method": "r²SCAN", "program": "dft", "energy_above_hull_meV_per_atom": 0, "magnetic_order": "none"}, "notes_on_the_results": {"notes": ["By Löwdin's projections in the DFT code, Pt's d orbitals hold 9.01 electrons, and dxy + dx²−y² − (dxz + dyz)/2 − dz² is −0.03, with z along the axis of Vzz. These counts move charge from anions to cations, so they compare only between sites with like neighbours, and to about 0.03 electron. A positive imbalance makes Vzz more positive, but uneven p orbitals, which aren't counted, often outweigh it.", "The gradient at Pt is what is left of large parts that cancel.", "At Sn and Sb, a coarser mesh of k-points may change the gradient by up to a quarter, or by 0.04 × 10²¹ V/m² where it is small.", "Where the asymmetry is near 1, Vzz's sign and axis say little."]}, "run_times": {"this_property": ["r²SCAN single point with electric field gradients (12 atoms, 650 k-points): 35 s on 16 vCPUs (Intel Xeon).", "r²SCAN single point with electric field gradients on a coarser k-mesh as a check (12 atoms, 336 k-points): 71 s on 4 vCPUs (Intel Xeon).", "r²SCAN single point (12 atoms, 336 k-points): 13 s on 16 vCPUs (AMD EPYC).", "Together these used 18 vCPU-minutes."]}}